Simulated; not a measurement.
{"material": "amorphous SiO₂/largely crystalline HfO₂ with an oxide layer of 75% Te and 25% Ga", "family": "dipole layers between amorphous silica and largely crystalline hafnia", "design": {"dopant": "Ga", "codopant": "Te", "share": 75}, "added_cations_1e14_per_cm2": {"Ga": 1.81, "Te": 5.44}, "method": "Learned potentials made this structure. NEP89 quenched the two films, and PET-MAD relaxed them, and then, with every mass set to 25 u, melted the middle of the stack at 5000 K, held it at 3200 K for 4.5 ps, cooled it to 1400 K in 9 ps and then to 100 K, and relaxed it. r²SCAN at 500 eV (PAW, Γ point, dipole correction) then relaxed it for up to 12 steps, towards 0.12 eV/Å. Atoms tagged 0 stayed where the potentials put them, and those tagged 2 moved as one body. The undoped stacks' and crystalline oxides' values were calculated beforehand in the DFT code, with the same PAW files. A threshold shift is the vacuum step of a blank, which is the same stack with a layer of HfO₂, less this stack's.", "check_against_measurements": "This method missed its check: for six elements, differences between mean shifts were 0.32 V off, where 0.25 was allowed and predicting no change gives 0.44. That supports a large change's direction, and not its size. The other quantities are unchecked. No measured shift was compared for Ga. No measured shift was compared for Te.", "limits": "There is no silicon channel, gate metal or fixed charge, and the layer was put at the interface by hand. The potentials have no explicit long-range electrostatics. PET-MAD's energies favour large dipoles more than r²SCAN's do, so it probably exaggerates differences between layers. The slab's free faces can set its gap. The melt's height is fixed by an assumed volume for each oxide, which the added thickness mostly repeats.", "note": "This is one small glass. Its step scatters from glass to glass by 0.6 to 1.2 V, depending on the layer, so only the mean of many is a prediction. A state's shares are as the DFT code divides it among the atoms, and another division would give other shares.", "zero_of_the_shifts": "The blank only adds HfO₂ to HfO₂, which should shift nothing, yet its vacuum step lies 0.26 ± 0.05 V from that of the stack with no layer, for an unknown cause. So the zero of these shifts is unsure by about that much, and those from the blank were mostly more negative than the measured ones.", "threshold_shift_of_all_cells_V": {"mean": -0.64, "standard_error": 0.068, "cells": 127, "mean_from_the_stack_with_no_layer": -0.374}, "r2SCAN": {"vacuum_step_hafnia_less_silica_eV": -1.651, "slab_gap_eV": 3.66, "highest_filled_state_shares": {"O": 0.74, "Si": 0.0, "Hf": 0.02, "Ga": 0.01, "Te": 0.23}, "lowest_empty_state_shares": {"O": 0.44, "Si": 0.0, "Hf": 0.09, "Ga": 0.0, "Te": 0.47}, "threshold_shift_V": 0.012, "largest_force_left_eV_per_angstrom": 0.303, "dopants": {"Ga": {"effective_coordination_number": 3.83, "oxygen_bond_angstrom": 1.84, "share_of_its_oxygens_on_Si": 0.38, "share_of_its_oxygens_on_Hf": 0.62}, "Te": {"effective_coordination_number": 3.45, "oxygen_bond_angstrom": 1.917, "share_of_its_oxygens_on_Si": 0.25, "share_of_its_oxygens_on_Hf": 0.6}}, "Si_O_Si_bridges": 42, "oxygens_on_one_Si": 12, "O_O_bonds": 0}, "HSE06_on_that_structure": {"vacuum_step_hafnia_less_silica_eV": -1.696, "slab_gap_eV": 4.529}, "structure_from_the_learned_potentials": {"cell_angstrom": [10.5, 10.5, 30.0], "elements": "O O Si O Si O Si O O O O Si O Si O O Si O O O O O O Si O O O O Si O O O Si Si Si O O Si O O Si O Si O O Si Si O O Si O Si Si O Si Si O O O O O O O O O O O Si O O Si Si O O Hf Hf O O O Hf Hf O O O O Hf Hf O Hf O Hf Hf O O O O O O O Hf Hf O O O O O O O O O Hf Hf O O O Hf Hf O O Hf O Hf O O O O Hf O Hf Hf O Hf Hf O O O O O Hf O Hf O O O Ga O O O O O Te O O Te Te Te Ga O O O O Te O O O Te O", "tags": "00001100111011010101000000110000100001011011001110101111010001100100101011122122111212212221211121221111211112211212122221222111222112221212122111111111111111111111111", "positions_angstrom": [[2.664, 7.051, 7.593], [5.564, 3.476, 8.064], [6.219, 0.589, 7.094], [2.446, 10.055, 9.004], [3.911, 4.994, 12.656], [7.993, 10.478, 10.62], [6.163, 3.412, 6.564], [1.375, 8.033, 5.56], [6.865, 9.95, 13.425], [6.63, 6.704, 10.092], [10.038, 8.622, 12.078], [8.824, 4.387, 7.382], [4.897, 5.837, 11.745], [5.201, 1.901, 11.128], [7.292, 1.156, 8.206], [0.093, 6.152, 12.165], [5.41, 6.345, 6.07], [4.059, 7.278, 9.842], [6.736, 7.254, 5.761], [0.316, 10.308, 10.282], [0.376, 8.959, 7.812], [8.032, 5.595, 8.062], [9.531, 3.603, 8.622], [0.558, 3.048, 8.644], [3.46, 4.846, 8.642], [6.916, 9.828, 6.36], [5.388, 0.683, 10.054], [0.045, 3.615, 12.351], [0.179, 8.973, 6.213], [4.008, 6.889, 5.376], [3.392, 2.081, 8.664], [5.607, 4.732, 5.746], [1.483, 3.274, 11.664], [7.649, 8.38, 6.552], [3.836, 6.4, 8.52], [9.908, 4.815, 6.241], [5.872, 1.86, 6.097], [0.3, 10.054, 11.895], [5.21, 6.528, 7.669], [1.082, 7.859, 10.127], [9.894, 4.958, 13.02], [7.77, 8.082, 8.162], [5.298, 7.119, 10.885], [9.186, 6.906, 10.095], [9.162, 8.438, 5.914], [3.307, 0.58, 8.042], [7.907, 6.811, 9.132], [1.867, 9.853, 12.445], [8.292, 5.027, 13.021], [0.934, 4.253, 6.136], [2.594, 4.435, 11.892], [4.21, 3.451, 8.928], [7.008, 0.893, 9.806], [4.206, 9.552, 13.832], [1.058, 9.27, 9.259], [5.637, 8.897, 13.368], [0.987, 2.714, 5.514], [4.586, 3.258, 10.511], [1.383, 4.032, 7.665], [1.86, 5.415, 5.502], [4.829, 0.07, 7.79], [1.191, 3.076, 10.097], [6.883, 2.137, 11.104], [2.594, 0.757, 6.587], [7.766, 3.491, 6.582], [4.975, 3.879, 13.344], [0.278, 0.039, 5.707], [2.464, 6.873, 5.973], [5.492, 8.403, 11.814], [0.528, 1.597, 7.896], [10.354, 7.36, 11.112], [1.073, 1.298, 6.366], [5.49, 5.065, 19.152], [7.51, 6.847, 20.665], [6.444, 4.795, 17.5], [2.44, 8.705, 24.203], [0.97, 8.708, 22.81], [0.344, 5.493, 18.087], [8.94, 8.716, 22.602], [2.442, 1.703, 24.202], [7.961, 0.803, 12.556], [10.128, 10.424, 20.986], [2.484, 3.385, 15.217], [1.294, 10.456, 24.624], [4.718, 5.906, 16.613], [2.441, 5.201, 24.2], [10.358, 3.454, 23.087], [4.547, 1.256, 12.434], [7.695, 5.206, 24.187], [3.739, 6.954, 24.573], [5.104, 6.955, 23.097], [8.571, 1.408, 20.476], [3.738, 10.454, 24.578], [3.247, 10.063, 18.671], [0.691, 9.841, 17.838], [1.58, 8.638, 20.117], [8.941, 1.705, 22.605], [7.237, 2.806, 17.559], [0.973, 5.204, 22.804], [5.102, 10.455, 23.1], [4.033, 5.22, 20.416], [7.555, 3.155, 20.61], [4.938, 10.379, 21.003], [2.129, 5.12, 19.815], [3.686, 8.709, 22.617], [4.677, 3.208, 16.957], [10.198, 6.914, 20.969], [10.084, 8.066, 15.987], [10.46, 4.819, 14.606], [6.216, 8.706, 22.804], [5.105, 3.454, 23.097], [0.693, 3.539, 18.971], [10.15, 3.906, 20.672], [6.218, 1.703, 22.81], [4.585, 3.398, 21.042], [10.36, 6.956, 23.086], [1.032, 6.845, 19.422], [8.991, 6.958, 24.555], [6.548, 10.453, 24.622], [7.693, 8.707, 24.189], [8.944, 5.207, 22.602], [3.548, 8.957, 20.557], [1.294, 3.455, 24.624], [8.99, 10.458, 24.566], [3.69, 1.702, 22.616], [5.28, 1.519, 18.999], [4.262, 4.479, 15.301], [4.94, 8.774, 17.028], [7.696, 1.704, 24.193], [10.356, 10.458, 23.09], [3.738, 3.451, 24.573], [1.08, 0.256, 19.611], [8.641, 8.379, 20.49], [6.218, 5.206, 22.803], [6.549, 3.459, 24.618], [1.297, 6.953, 24.618], [4.439, 7.115, 20.899], [8.989, 3.457, 24.558], [8.334, 4.943, 20.55], [3.69, 5.201, 22.617], [3.892, 1.591, 20.462], [0.972, 1.706, 22.808], [6.55, 6.957, 24.617], [7.597, 2.282, 13.762], [6.987, 3.962, 13.751], [10.072, 1.731, 19.176], [0.932, 0.082, 15.223], [2.679, 7.384, 18.155], [7.771, 10.161, 20.022], [5.966, 7.66, 14.345], [2.981, 0.567, 13.427], [7.184, 6.783, 17.043], [9.52, 7.664, 18.63], [9.219, 6.43, 17.146], [0.65, 3.042, 15.137], [5.78, 1.686, 17.238], [5.702, 7.391, 16.083], [1.989, 1.907, 12.301], [3.443, 5.758, 13.997], [0.367, 3.091, 16.976], [2.467, 0.213, 21.038], [3.047, 8.928, 17.14], [6.393, 4.491, 15.389], [8.33, 5.08, 18.472], [9.915, 0.616, 12.707], [10.081, 9.94, 16.285], [2.156, 2.187, 19.406]]}, "structure_after_r2SCAN": {"cell_angstrom": [10.5, 10.5, 30.0], "elements": "O O Si O Si O Si O O O O Si O Si O O Si O O O O O O Si O O O O Si O O O Si Si Si O O Si O O Si O Si O O Si Si O O Si O Si Si O Si Si O O O O O O O O O O O Si O O Si Si O O Hf Hf O O O Hf Hf O O O O Hf Hf O Hf O Hf Hf O O O O O O O Hf Hf O O O O O O O O O Hf Hf O O O Hf Hf O O Hf O Hf O O O O Hf O Hf Hf O Hf Hf O O O O O Hf O Hf O O O Ga O O O O O Te O O Te Te Te Ga O O O O Te O O O Te O", "tags": "00001100111011010101000000110000100001011011001110101111010001100100101011122122111212212221211121221111211112211212122221222111222112221212122111111111111111111111111", "positions_angstrom": [[2.664, 7.051, 7.593], [5.564, 3.476, 8.064], [6.219, 0.589, 7.094], [2.446, 10.055, 9.004], [4.002, 4.953, 12.686], [8.081, 10.522, 10.617], [6.163, 3.412, 6.564], [1.375, 8.033, 5.56], [6.876, 10.004, 13.351], [6.655, 6.708, 10.103], [10.135, 8.471, 12.102], [8.824, 4.387, 7.382], [4.9, 5.779, 11.681], [5.246, 1.901, 11.131], [7.292, 1.156, 8.206], [0.205, 5.992, 12.037], [5.41, 6.345, 6.07], [4.074, 7.287, 9.834], [6.736, 7.254, 5.761], [0.35, 10.219, 10.343], [0.376, 8.959, 7.812], [8.032, 5.595, 8.062], [9.531, 3.603, 8.622], [0.558, 3.048, 8.644], [3.46, 4.846, 8.642], [6.916, 9.828, 6.36], [5.436, 0.658, 10.084], [0.185, 3.482, 12.496], [0.179, 8.973, 6.213], [4.008, 6.889, 5.376], [3.392, 2.081, 8.664], [5.607, 4.732, 5.746], [1.557, 3.169, 11.667], [7.649, 8.38, 6.552], [3.836, 6.4, 8.52], [9.908, 4.815, 6.241], [5.872, 1.86, 6.097], [0.355, 9.929, 11.952], [5.21, 6.528, 7.669], [1.127, 7.791, 10.069], [10.042, 4.897, 13.037], [7.77, 8.082, 8.162], [5.307, 7.098, 10.88], [9.215, 6.876, 10.074], [9.162, 8.438, 5.914], [3.307, 0.58, 8.042], [7.921, 6.809, 9.129], [1.906, 9.759, 12.532], [8.445, 4.979, 13.093], [0.934, 4.253, 6.136], [2.695, 4.266, 12.023], [4.21, 3.451, 8.928], [7.05, 0.901, 9.814], [4.233, 9.6, 13.808], [1.075, 9.236, 9.259], [5.662, 8.936, 13.353], [0.987, 2.714, 5.514], [4.617, 3.243, 10.497], [1.383, 4.032, 7.665], [1.86, 5.415, 5.502], [4.829, 0.07, 7.79], [1.169, 3.167, 10.107], [6.925, 2.155, 11.088], [2.594, 0.757, 6.587], [7.766, 3.491, 6.582], [5.13, 3.942, 13.43], [0.278, 0.039, 5.707], [2.464, 6.873, 5.973], [5.491, 8.36, 11.84], [0.528, 1.597, 7.896], [10.424, 7.262, 11.067], [1.073, 1.298, 6.366], [5.447, 5.278, 19.234], [7.471, 7.116, 20.8], [6.484, 4.968, 17.637], [2.346, 8.937, 24.382], [0.876, 8.94, 22.988], [0.384, 5.798, 18.271], [8.846, 8.948, 22.781], [2.348, 1.935, 24.381], [8.035, 0.831, 12.553], [10.048, 10.687, 21.152], [2.621, 3.475, 15.298], [1.2, 10.688, 24.802], [4.781, 6.069, 16.642], [2.347, 5.433, 24.379], [10.264, 3.686, 23.266], [4.608, 1.343, 12.479], [7.601, 5.439, 24.366], [3.645, 7.186, 24.752], [5.01, 7.188, 23.276], [8.518, 1.676, 20.63], [3.644, 10.686, 24.757], [3.299, 10.232, 18.757], [0.621, 10.121, 17.989], [1.457, 8.906, 20.242], [8.847, 1.938, 22.784], [7.252, 2.956, 17.812], [0.879, 5.436, 22.983], [5.008, 10.687, 23.278], [4.023, 5.477, 20.548], [7.516, 3.426, 20.799], [4.856, 10.586, 21.168], [2.091, 5.31, 20.051], [3.592, 8.941, 22.796], [4.752, 3.389, 17.074], [10.133, 7.117, 21.157], [10.114, 8.272, 16.183], [10.656, 4.903, 14.61], [6.122, 8.939, 22.982], [5.011, 3.686, 23.276], [0.686, 3.783, 19.152], [10.113, 4.156, 20.848], [6.124, 1.936, 22.989], [4.516, 3.653, 21.21], [10.266, 7.188, 23.264], [1.002, 7.052, 19.7], [8.897, 7.191, 24.734], [6.454, 10.685, 24.8], [7.599, 8.939, 24.368], [8.85, 5.44, 22.781], [3.492, 9.142, 20.702], [1.2, 3.688, 24.802], [8.896, 10.69, 24.744], [3.596, 1.934, 22.795], [5.213, 1.804, 19.196], [4.393, 4.603, 15.348], [4.966, 8.938, 17.086], [7.602, 1.936, 24.372], [10.262, 10.69, 23.269], [3.644, 3.683, 24.752], [1.002, 0.497, 19.766], [8.585, 8.65, 20.636], [6.124, 5.439, 22.982], [6.455, 3.691, 24.797], [1.203, 7.185, 24.797], [4.452, 7.326, 21.16], [8.895, 3.689, 24.737], [8.309, 5.2, 20.732], [3.596, 5.434, 22.795], [3.829, 1.822, 20.654], [0.878, 1.939, 22.987], [6.456, 7.189, 24.795], [7.706, 2.298, 13.79], [7.112, 3.985, 13.867], [10.023, 2.007, 19.329], [1.208, 0.104, 15.402], [3.029, 7.586, 18.816], [7.712, 10.43, 20.163], [6.026, 7.763, 14.399], [3.011, 0.573, 13.383], [7.211, 6.98, 17.183], [9.492, 7.905, 18.803], [9.246, 6.661, 17.32], [0.797, 3.194, 15.3], [5.789, 1.864, 17.467], [5.779, 7.56, 16.145], [2.066, 1.713, 12.032], [3.538, 5.784, 13.991], [0.538, 3.439, 17.118], [2.418, 0.41, 21.155], [3.129, 8.9, 17.44], [6.525, 4.571, 15.511], [8.351, 5.297, 18.639], [9.96, 0.464, 12.799], [10.201, 10.15, 16.33], [2.114, 2.412, 19.582]]}, "run_times": ["melt and quench of 2 cells with the learned potential PET-MAD, 64 runs (167 atoms): 2,304 to 5,700 s each on 4 vCPUs (AMD EPYC, Intel Xeon).", "r²SCAN relaxation, 128 runs (167 atoms): 124 to 1,288 s each on 16 vCPUs (AMD EPYC, Intel Xeon).", "HSE06 single point, 3 runs (167 atoms): 437 to 602 s each on 16 vCPUs (AMD EPYC)."]}